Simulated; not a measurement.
{"material": "amorphous Hf₀.₈Si₀.₂O₂ on 4H-SiC", "family": "amorphous insulators on GaN and silicon carbide", "design": {"channel": "4H-SiC", "host": "Hf", "guest": "Si", "share": 0.2, "nitrogen": 0}, "what": "one cell of amorphous Hf₀.₈Si₀.₂O₂", "formula": "Hf28O70Si7", "method": "Quenched from the melt with the learned potential PET-MAD, which also gave the vibrations, and relaxed with its cell in r²SCAN (our DFT code). The gap with vibrations is from one snapshot, so its difference from the gap at rest is noisy. A gap is at Γ. It passes over one filled level for every 20 anions, and up to as many empty ones that are spread over fewer than ten atoms. The optical permittivity is from r²SCAN in VASP.", "check_against_measurements": {"summary": "Barriers for holes were compared with 18 photoemission values from three groups, mostly of simple oxides on GaN. A change of insulator within one group's values was 0.63 eV off, against 1.03 eV for predicting no change, but among the metal oxides alone it was hardly better than predicting no change. Barriers for electrons failed the same check (1.6 eV off, no better than no change), and oxynitrides, the interface's own dipole and the other properties are unchecked.", "properties": {"barrier for holes": {"bar": "missed, with an error in a change of 0.63 eV, where 0.5 was allowed and predicting no change gives 1.03", "least_change_taken_as_resolved": "0.65 eV"}}, "failed": {"barrier for electrons": "an error in a change of 1.63 eV, against a bar of 0.50 and 1.60 for predicting no change"}}, "known_limit": "Against 12 measured cases on GaN and SiC, ten of this method's conduction edges were within about 0.8 eV, as often high as low. MgO's was about 3 eV too low, and that of an oxide of Al and Ti 1.5 eV too high. So a change in the barrier for electrons between insulators was no better than predicting none.", "caveats": ["By our own rule, a cell is partly crystallised if its cations' strongest Bragg peak is over half a perfect crystal's. Glassy ones have 0.15 to 0.4 of it, and some lie between.", "The hybrid's gaps of these glasses can miss those of real films by about 2 eV either way. Silica's is 9.9 eV against a measured 8.9 (Afanas'ev and Stesmans, 2000), and MgO's barriers on GaN are 2.3 eV for holes and 0.1 for electrons, against a measured 1.2 and 2.8 (Supardan and colleagues, 2019)."], "quench_ps": 13.8, "partly_crystallised": false, "density_g_cm3": 7.888, "optical_permittivity_zz": 3.809, "gap_ev": {"r2scan": 4.532, "hse06": 5.609, "dielectric_dependent_pbe0": 6.488, "dielectric_dependent_pbe0_with_vibrations": 6.278}, "cations": {"Hf": {"anions_around": 6.536, "median_bond_angstrom": 2.117}, "Si": {"anions_around": 4.143, "median_bond_angstrom": 1.632}}, "largest_force_left_ev_angstrom": 0.047, "structure_from_learned_potential": {"lattice_angstrom": [[11.072, 0.0, 0.0], [0.0, 11.072, 0.0], [0.0, 0.0, 11.072]], "sites_fractional": [["O", 0.5026, 0.9572, 0.4632], ["Hf", 0.0994, 0.0844, 0.4327], ["Hf", 0.2607, 0.2903, 0.2811], ["O", 0.337, 0.6621, 0.3845], ["Hf", 0.5299, 0.3135, 0.4467], ["Hf", 0.5793, 0.8365, 0.583], ["O", 0.5855, 0.2743, 0.0799], ["O", 0.116, 0.3112, 0.6718], ["O", 0.7674, 0.1336, 0.9866], ["O", 0.1066, 0.0506, 0.6207], ["O", 0.1428, 0.2701, 0.439], ["O", 0.314, 0.0333, 0.7262], ["O", 0.7825, 0.8131, 0.0653], ["Si", 0.9627, 0.3204, 0.1285], ["O", 0.4949, 0.2465, 0.6205], ["Si", 0.108, 0.7002, 0.7456], ["Hf", 0.9987, 0.6438, 0.5147], ["Hf", 0.1753, 0.1737, 0.7668], ["Hf", 0.1662, 0.0796, 0.0925], ["Hf", 0.2427, 0.8941, 0.6288], ["O", 0.5566, 0.6728, 0.4924], ["O", 0.1087, 0.9004, 0.1414], ["O", 0.956, 0.8455, 0.5557], ["O", 0.7135, 0.833, 0.4661], ["O", 0.1883, 0.7085, 0.6172], ["Hf", 0.4709, 0.4058, 0.7096], ["Hf", 0.3884, 0.6265, 0.5481], ["O", 0.635, 0.6511, 0.9738], ["O", 0.5285, 0.0299, 0.1892], ["Si", 0.7027, 0.1174, 0.6411], ["O", 0.6939, 0.2056, 0.5209], ["O", 0.3453, 0.261, 0.7923], ["O", 0.7963, 0.0092, 0.2432], ["O", 0.9224, 0.1266, 0.4225], ["O", 0.9774, 0.0441, 0.0512], ["Hf", 0.9198, 0.8793, 0.1614], ["O", 0.6381, 0.2331, 0.3005], ["Hf", 0.8118, 0.613, 0.0604], ["Hf", 0.7715, 0.5804, 0.7282], ["O", 0.1126, 0.4994, 0.5175], ["O", 0.8532, 0.789, 0.3126], ["O", 0.9341, 0.2751, 0.9893], ["O", 0.5961, 0.0134, 0.6664], ["Hf", 0.4078, 0.2892, 0.9808], ["Hf", 0.4717, 0.1187, 0.761], ["O", 0.9308, 0.3524, 0.5169], ["O", 0.7378, 0.4411, 0.05], ["O", 0.4006, 0.7983, 0.6327], ["O", 0.297, 0.4391, 0.9433], ["Hf", 0.9514, 0.9547, 0.7103], ["O", 0.6748, 0.7553, 0.722], ["O", 0.2422, 0.9414, 0.454], ["O", 0.3222, 0.226, 0.1277], ["O", 0.0854, 0.256, 0.1782], ["O", 0.0948, 0.7082, 0.3751], ["Hf", 0.7101, 0.8144, 0.8936], ["O", 0.4055, 0.6463, 0.9093], ["Hf", 0.6809, 0.1252, 0.161], ["Hf", 0.6234, 0.4168, 0.1997], ["O", 0.294, 0.979, 0.0187], ["O", 0.9669, 0.6959, 0.1272], ["O", 0.6958, 0.5948, 0.2194], ["Hf", 0.4081, 0.0264, 0.3426], ["O", 0.9171, 0.5659, 0.358], ["O", 0.4349, 0.4499, 0.5262], ["O", 0.17, 0.1759, 0.9404], ["O", 0.8472, 0.2816, 0.2169], ["O", 0.5545, 0.8918, 0.935], ["O", 0.8164, 0.6115, 0.5521], ["O", 0.0258, 0.9425, 0.3408], ["Hf", 0.3539, 0.5803, 0.2302], ["Si", 0.5011, 0.6325, 0.0186], ["Hf", 0.741, 0.654, 0.3894], ["O", 0.8171, 0.0308, 0.6072], ["O", 0.21, 0.4638, 0.252], ["O", 0.2116, 0.6796, 0.178], ["O", 0.3365, 0.5327, 0.7209], ["O", 0.3924, 0.205, 0.3905], ["O", 0.4475, 0.409, 0.2911], ["O", 0.215, 0.0948, 0.2845], ["O", 0.6831, 0.4279, 0.3901], ["O", 0.3538, 0.8882, 0.2429], ["O", 0.6862, 0.1911, 0.765], ["Hf", 0.8164, 0.2817, 0.4033], ["Hf", 0.8542, 0.9394, 0.4243], ["Hf", 0.4432, 0.9123, 0.0719], ["Si", 0.9147, 0.1307, 0.952], ["O", 0.8441, 0.9196, 0.8408], ["O", 0.8021, 0.4203, 0.8031], ["O", 0.1728, 0.6345, 0.8574], ["O", 0.9751, 0.1151, 0.8164], ["O", 0.1052, 0.8496, 0.7647], ["O", 0.8329, 0.6577, 0.8868], ["Hf", 0.1875, 0.8348, 0.2869], ["Hf", 0.057, 0.5828, 0.2365], ["O", 0.5439, 0.3678, 0.8737], ["O", 0.9841, 0.6385, 0.705], ["Hf", 0.7149, 0.3164, 0.9124], ["O", 0.4828, 0.5062, 0.0954], ["Si", 0.2977, 0.5582, 0.8628], ["Si", 0.0753, 0.3617, 0.5412], ["O", 0.9671, 0.4668, 0.1224], ["O", 0.4756, 0.1263, 0.9338], ["O", 0.4537, 0.7258, 0.1223], ["O", 0.6064, 0.5145, 0.6909]]}, "structure_after_r2scan": {"lattice_angstrom": [[10.638, -0.061, 0.172], [-0.061, 10.813, 0.325], [0.172, 0.325, 11.568]], "sites_fractional": [["O", 0.5291, 0.9875, 0.4696], ["Hf", 0.1046, 0.0809, 0.4461], ["Hf", 0.2688, 0.2968, 0.282], ["O", 0.33, 0.6705, 0.3886], ["Hf", 0.5358, 0.3166, 0.4464], ["Hf", 0.6038, 0.8482, 0.5687], ["O", 0.5846, 0.2774, 0.0853], ["O", 0.1579, 0.2956, 0.6788], ["O", 0.7722, 0.1468, 0.9827], ["O", 0.1128, 0.0532, 0.6246], ["O", 0.166, 0.2661, 0.4472], ["O", 0.3116, 0.004, 0.7569], ["O", 0.7653, 0.8144, 0.0427], ["Si", 0.9722, 0.3262, 0.121], ["O", 0.5159, 0.2219, 0.6065], ["Si", 0.0934, 0.6892, 0.7186], ["Hf", 0.9944, 0.5613, 0.493], ["Hf", 0.1883, 0.1525, 0.7857], ["Hf", 0.163, 0.0805, 0.1178], ["Hf", 0.2503, 0.891, 0.6343], ["O", 0.5566, 0.6648, 0.491], ["O", 0.0825, 0.9178, 0.2047], ["O", 0.8176, 0.9188, 0.5704], ["O", 0.689, 0.8311, 0.4117], ["O", 0.2027, 0.7058, 0.6126], ["Hf", 0.485, 0.3751, 0.7102], ["Hf", 0.3787, 0.6172, 0.5523], ["O", 0.6216, 0.649, 0.9573], ["O", 0.5413, 0.0297, 0.1978], ["Si", 0.6716, 0.1646, 0.6444], ["O", 0.7106, 0.244, 0.5143], ["O", 0.37, 0.228, 0.8002], ["O", 0.8076, 0.0075, 0.2313], ["O", 0.9263, 0.1312, 0.4101], ["O", 0.9838, 0.0368, 0.0453], ["Hf", 0.9057, 0.8731, 0.1399], ["O", 0.6451, 0.2422, 0.3013], ["Hf", 0.8104, 0.6171, 0.0374], ["Hf", 0.7791, 0.5785, 0.7164], ["O", 0.1706, 0.4898, 0.5293], ["O", 0.8671, 0.7756, 0.2971], ["O", 0.963, 0.2763, 0.9922], ["O", 0.6107, 0.0154, 0.6782], ["Hf", 0.3791, 0.2786, 0.9779], ["Hf", 0.4854, 0.0631, 0.8096], ["O", 0.9668, 0.3646, 0.5316], ["O", 0.7352, 0.4455, 0.0466], ["O", 0.4175, 0.8006, 0.6231], ["O", 0.2676, 0.4252, 0.935], ["Hf", 0.9203, 0.9954, 0.695], ["O", 0.6737, 0.7427, 0.7127], ["O", 0.2666, 0.9451, 0.4648], ["O", 0.3282, 0.2205, 0.1411], ["O", 0.091, 0.2614, 0.1838], ["O", 0.0755, 0.6742, 0.3753], ["Hf", 0.6997, 0.8141, 0.871], ["O", 0.3753, 0.6464, 0.9162], ["Hf", 0.69, 0.143, 0.1665], ["Hf", 0.6163, 0.4244, 0.1943], ["O", 0.2746, 0.9613, 0.0458], ["O", 0.9675, 0.7021, 0.1015], ["O", 0.6937, 0.6023, 0.2044], ["Hf", 0.4202, 0.0267, 0.3482], ["O", 0.9333, 0.4839, 0.3408], ["O", 0.4331, 0.4373, 0.5379], ["O", 0.2026, 0.1752, 0.9564], ["O", 0.8495, 0.2826, 0.2064], ["O", 0.532, 0.9002, 0.9073], ["O", 0.812, 0.6061, 0.5224], ["O", 0.0363, 0.9076, 0.429], ["Hf", 0.3549, 0.5996, 0.2353], ["Si", 0.4829, 0.6348, 0.0104], ["Hf", 0.7135, 0.6483, 0.3787], ["O", 0.8209, 0.1416, 0.6702], ["O", 0.2093, 0.4733, 0.2406], ["O", 0.2072, 0.7015, 0.1896], ["O", 0.3556, 0.5236, 0.728], ["O", 0.4012, 0.2057, 0.3848], ["O", 0.4411, 0.4229, 0.2982], ["O", 0.2126, 0.0954, 0.2978], ["O", 0.6817, 0.4438, 0.3756], ["O", 0.355, 0.8903, 0.2527], ["O", 0.6271, 0.2168, 0.7782], ["Hf", 0.8399, 0.3093, 0.3908], ["Hf", 0.8508, 0.9321, 0.396], ["Hf", 0.4443, 0.9304, 0.0777], ["Si", 0.9257, 0.1385, 0.9532], ["O", 0.8316, 0.9353, 0.8335], ["O", 0.8067, 0.426, 0.8184], ["O", 0.1539, 0.6187, 0.8291], ["O", 0.9979, 0.1179, 0.8295], ["O", 0.0734, 0.8378, 0.7283], ["O", 0.8353, 0.6658, 0.8682], ["Hf", 0.1872, 0.8262, 0.3251], ["Hf", 0.0529, 0.587, 0.2189], ["O", 0.5195, 0.3889, 0.8885], ["O", 0.9776, 0.6131, 0.6686], ["Hf", 0.694, 0.3258, 0.9187], ["O", 0.4661, 0.5108, 0.0986], ["Si", 0.2862, 0.5484, 0.8535], ["Si", 0.1201, 0.3495, 0.5543], ["O", 0.9749, 0.475, 0.1032], ["O", 0.4737, 0.1064, 0.9741], ["O", 0.452, 0.7361, 0.1077], ["O", 0.63, 0.48, 0.6745]]}, "run_times": ["r²SCAN and HSE06 on the channel's crystal in our DFT code (8 atoms): 8 s on 16 vCPUs (Intel Xeon).", "melt, quench and vibrations of the glass with PET-MAD, 6 runs (105 atoms): 2,193 to 2,435 s each on 4 vCPUs (AMD EPYC).", "r²SCAN relaxation of the glass in our DFT code, 6 runs (105 atoms): 224 to 977 s each on 16 vCPUs (AMD EPYC, Intel Xeon).", "levels of the glass in our DFT code, once with HSE06 and twice with dielectric-dependent PBE0, 6 runs (105 atoms): 405 to 776 s each on 16 vCPUs (AMD EPYC, Intel Xeon).", "melt and quench of the insulator on the channel with PET-MAD, 10 runs (270 atoms): 1,029 to 2,276 s each on 16 vCPUs (AMD EPYC).", "r²SCAN relaxation of the stack in our DFT code, 10 runs (366 atoms): 193 to 1,001 s each on 16 vCPUs (AMD EPYC, Intel Xeon)."]}